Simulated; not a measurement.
{"formula": "La4RuSe2S", "space_group": "P2/m", "property": "Mössbauer parameters", "of": {"nucleus": "99Ru"}, "method": {"name": "r²SCAN+rVV10", "program": "dft", "known_error": "In our tests its isomer shifts missed 11 measured ones by 0.06 mm/s on average, of a range of 1.9."}, "notes": ["The parameters are for atoms at rest. Velocities are for the γ ray of 89.4 keV. The coupling is eQVzz, for the excited level's tabulated quadrupole moment Q of +231 mb (Stone, IAEA, INDC(NDS)-0833, 2021).", "The isomer shift is against Ru metal, from the density at the nucleus by a straight line that is fitted to the measured shifts of 11 sites. Four of those are complex ions, which we calculated in salts of our own choice. We haven't compared this nucleus's calculated couplings with measured ones."], "values": {"sites": {"Ru": {"isomer_shift_mm_per_s": 0.55, "quadrupole_coupling_mm_per_s": 0.96, "Vzz_1e21_V_per_m2": 12.4, "asymmetry": 0.16, "Vzz_axis": "towards a neighbouring La"}}}, "structure": {"cell": {"a": 7.348, "b": 4.191, "c": 7.469, "beta": 107.54}, "sites": [["La", "2m", 0.2383, 0, 0.775], ["La", "2n", 0.2389, 0.5, 0.2315], ["Ru", "1a", 0, 0, 0], ["Se", "1f", 0, 0.5, 0.5], ["Se", "1g", 0.5, 0, 0.5], ["S", "1e", 0.5, 0.5, 0]], "relaxed_in": "r²SCAN+rVV10", "starting_structure": "a calculated one from the Alexandria database"}, "ground_state": {"method": "r²SCAN+rVV10", "program": "dft", "energy_above_hull_meV_per_atom": 37, "magnetic_order": "none"}, "notes_on_the_results": {"notes": ["By Löwdin's projections, Ru's d orbitals hold 7.57 electrons, and dxy + dx²−y² − (dxz + dyz)/2 − dz² is +0.13, with z along the axis of Vzz. These counts move charge from anions to cations, so they compare only between sites with like neighbours, and to about 0.03 electron. A positive imbalance makes Vzz more positive, but uneven p orbitals, which aren't counted, often outweigh it."]}, "run_times": {"this_property": ["r²SCAN+rVV10 single point with electric field gradients, 2 runs (8 atoms): 23 s (864 k-points) and 34 s (1,760 k-points) on 16 vCPUs (AMD EPYC).", "r²SCAN+rVV10 single point (8 atoms, 384 k-points): 20 s on 16 vCPUs (AMD EPYC).", "Together these used 21 vCPU-minutes."]}}